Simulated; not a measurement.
{"formula": "ScIrSb", "space_group": "Pnma", "property": "optical response and colour of a metal", "method": {"name": "r²SCAN", "program": "dft", "known_error": "In our tests on 21 metals, its reflectance near 633 nm missed the measured one by 4 percentage points in the median, but by 19 to 28 in copper, TiN and AuAl₂, and in an earlier test by 38 in VN."}, "notes": ["The spectrum is that of independent particles, without local fields or spin–orbit coupling. The free electrons' damping isn't calculated, but taken as 0.1 eV. The transitions between bands are smeared by 0.1 eV, and their lifetimes, which would smooth peaks and dips, are left out.", "A reflectance is a flat surface's at normal incidence, and the colour is that of its mirror reflection in daylight. They and ε are means over polarisations. The film is free-standing and has that mean ε, and the sunlight is AM1.5G. The sphere is far smaller than the wavelength, and a value for a range is a mean over photon energy. The dip is the lowest clear local minimum from 390 to 750 nm, and its place is only rough.", "The lowest plasmon is taken as the first energy at which ε₁ rises through zero with an ε₂ under 2, or under 5 if that zero is sharp. The strongest peak of energy loss can lie far higher. Over 8 eV ε₁ often grazes zero, so the plasmon can be many eV wide, and another zero could have counted. Its energy hasn't been tested against measurement."], "structure": {"cell": {"a": 6.832, "b": 4.365, "c": 7.805}, "sites": [["Sc", "4c", 0.0066, 0.25, 0.1891], ["Ir", "4c", 0.2843, 0.25, 0.915], ["Sb", "4c", 0.18, 0.25, 0.5942]], "relaxed_in": "r²SCAN", "starting_structure": "a calculated one from the Alexandria database"}, "values": {"unscreened_plasma_energy_of_free_electrons_eV": 3.51, "least_unscreened_plasma_energy_over_polarisations_eV": 2.64, "polarisation_of_plasmon_and_onset": "along b", "lowest_plasmon_eV": 18.36, "interband_onset_eV": null, "reflectance_percent": {"450 nm": 42, "550 nm": 42, "633 nm": 40, "650 nm": 42}, "permittivity_at_633_nm": {"ε1": 4.9, "ε2": 11}, "dip_in_reflectance": {"wavelength_nm": 620, "reflectance_percent": 40}, "interband_ε2": {"0.5 eV": 36, "0.75 eV": 23, "1 eV": 22, "1.25 eV": 25, "1.5 eV": 19, "2 eV": 11, "3 eV": 14, "5 eV": 9.1}, "colour_CIELAB": {"L*": 71, "a*": -1, "b*": -1, "C*": 2}, "sunlight_absorbed_by_an_opaque_piece_percent": 50, "daylight_through_a_10_nm_film_percent": 32, "width_of_hyperbolic_range_eV": 0.0, "absorption_of_a_small_sphere_in_water_um2_per_um3": {"400 to 700 nm": 13, "700 to 1350 nm": 6.7}, "mean_interband_ε2_from_800_to_2500_nm": 24}, "ground_state": {"method": "r²SCAN", "program": "dft", "energy_above_hull_meV_per_atom": 87, "magnetic_order": "none"}, "notes_on_the_results": {"notes": ["The free electrons' plasma energy is 3.51 eV (2.6 along a, 4.6 along b and 2.9 along c). The plasmon is given for light polarised along b, where the crystal conducts best. That polarisation's ε₁ first rises through zero at 1.02 eV, but with an ε₂ of 23 that is too damped to count as a plasmon. The lowest zero that is sharp, or has little loss, is the plasmon at 18.36 eV.", "Up to 8 eV, the mean ε₂ of the transitions between bands has a local peak of 15 at 3.2 eV. For light polarised along b, the ε₂ of the transitions between bands is already over 1 at 0.3 eV, the lowest energy that is looked at, so no onset is given. A clear window, in which it stays under 1 just above the plasmon, is looked for only where the plasmon lies under 5 eV.", "Between 0.5 and 5 eV, a small sphere of it in water absorbs with its most prominent peak at 1.91 eV, where its cross-section for each volume is 13 μm² per μm³ and ε is 0.27 + 11i for the polarisation that absorbs most. By 5 eV that cross-section has risen further, to 48. The sphere's plasmon needs ε₁ near −3.5 and a small ε₂.", "From 5.39 eV to 6.86 eV, ε₁ is negative for one polarisation and positive for another, and that is the widest of several such stretches. But to count as hyperbolic it has to be larger in size than ε₂ in both, and no such range is 0.05 eV wide. Within that stretch it comes nearest at 5.72 eV, where ε is 0.93 + 7.3i along a, 0.14 + 7.6i along b and −0.92 + 8.8i along c.", "The remaining notes are on the crystal's structure and ground state.", "The crystal lies 87 meV per atom above another structure of this formula, one from OQMD in space group F-43m."]}, "run_times": {"this_property": ["r²SCAN single point with independent-particle optics (12 atoms, 240 k-points, 60-point k-mesh for the optics, 196 bands, k·p interpolation between the k-points): 3.5 min on 4 vCPUs (Intel Xeon)."]}}